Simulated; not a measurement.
{"step": "cyclo[CH(SiCl)CHCHCHCH]* → cyclo[CH(Si)CHCHCHCH]* + Cl*", "face": "Mo₅Si₃(110)", "about": "Part of a network of reactions for the thermal atomic layer deposition of Mo5Si3 on itself. The slab was cut from the crystal at rev-vdW-DF2's lattice (a = 9.661, c = 4.905 Å), and is 6.8 Å thick, with its lowest 39% of atoms held and Si outermost. In rev-vdW-DF2 it had the lowest surface energy of 18 endings of 3 low-index faces that aren't polar, each in its smallest cell, at chemical potentials midway between those of the film's equilibria with its two neighbouring solids. In rev-vdW-DF2's tests of this slab with Cl, CO and an adatom, a finer k-mesh than the energies' moved an energy of adsorption by up to 0.01 eV (0.7%), a wider cell (where the site was the same) by 0.010 eV (0.5%), and more held layers by 0.11 eV (5.8%), where the percentages are of those energies' mean size.", "method": "Plane-wave PAW DFT in our DFT code. rev-vdW-DF2 made the structures and vibrations, from starts that learned potentials proposed, and r²SCAN+rVV10, optB88-vdW and RPBE are single points on those structures. optB88-vdW is close kin to rev-vdW-DF2, so their agreement shows little, and RPBE has no dispersion, so it binds large fragments too weakly. A star marks what is adsorbed. Each fragment is alone in its cell on a clean face, where a film that grows is crowded and rough. Energies are electronic, with no zero-point energy unless they say so. The slab is Mo30Si24, with its lowest 21 atoms held, in a cell of 1.01 nm² by 25 Å, with a dipole correction. Its k-mesh is 2×2 shifted for structures and 3×3 for energies, which are extrapolated from a Gaussian smearing of 0.2 eV. Each energy had a search for lower electronic states. rev-vdW-DF2's also tested for a magnet, and the other methods have spin only where it found one. Wavenumbers are with the slab held still, so by the reduced mass the stretch of a bond to one of its atoms is too low, by up to about half where that atom is much the lighter. Reactants and products are each at their lowest found, and apart, from runs that aren't among those timed here. Atoms count as bonded within 1.22 times the sum of their covalent radii plus 0.1 Å, and hollows of different stacking aren't told apart.", "search": "The learned potential PET-MAD began 18 scans and 40 guesses with the bonds half made, and refined the lowest, which it also tried at 24 other places. Another learned potential climbed from 32 copies of the lowest tops. DFT tried 3 of the lowest paths, and a lower one may exist. Moves between sites and conformers are taken to be faster than the step. One calculator jumped between all these structures, which is the likely cause of any warning on its trajectory's energy.", "known_errors": ["Against 15 barriers of small molecules on Ru, Rh, Ir and NiAl, derived from measurements (three are those of functionals that match molecular beams, one of them RPBE), the mean absolute error was 0.41 eV (46% of the mean size) in rev-vdW-DF2, 0.50 (55%) in r²SCAN+rVV10, 0.35 (39%) in optB88-vdW and 0.16 (18%) in RPBE. On average rev-vdW-DF2 put the 7 from the gas 0.56 eV (77%) too low, the 5 splittings on the surface 0.29 eV (31%) too low and the 3 recombinations 0.28 eV (22%) too high. In rev-vdW-DF2, 29 differences between them of over 0.2 eV (0.87 on average) were 58% off, and 86% had the right sign. So rev-vdW-DF2 missed our pass mark (0.2 eV and 25%, with differences under 50% off and 85% right in sign). RPBE met it. Trends between faces are barely tested. No measured case had a halogen, a precursor or a large ligand, or was on Mo or a silicide.", "A random 162 steps were searched again on PET-MAD alone, about three times as hard and from another seed. In rev-vdW-DF2 its top was over 0.1 eV lower (about 14% of a typical barrier) in 24, and that much higher in 11. Only 10 of the lower ones were converged saddles that lead to the products, and those were at most 0.5 eV lower.", "As a test of the program alone, VASP made r²SCAN+rVV10 single points on the same structures for 1099 steps of smaller fragments without spin. Its barriers differed from our DFT code's by a mean 0.004 eV (0.6% of their mean size), and by at most 0.03."], "outcome": "The top is a saddle that was converged on DFT's forces, with a negative curvature along its mode. DFT relaxations from its two sides gave the structures before and after it. Those could stop at 0.05 eV/Å, so either may be a shelf and no true minimum.", "top_above_the_reactants_eV": {"rev-vdW-DF2": 0.83, "r²SCAN+rVV10": 1.01, "optB88-vdW": 0.83, "RPBE": 1.04, "range": "0.21 eV, 23% of their mean size (0.18 eV without RPBE)"}, "reaction_energy_eV": {"rev-vdW-DF2": -0.28, "r²SCAN+rVV10": -0.25, "optB88-vdW": -0.25, "RPBE": -0.12, "range": "0.16 eV, 71% of their mean size (0.03 eV without RPBE)", "signs": "agree"}, "rates": {"about": "By transition-state theory, at kT/h over the highest in free energy of the top and the two sides, with no tunnelling, diffusion or count of equivalent paths. Where two fragments meet, a constant is per site, and is to be multiplied by both coverages. The adsorbate's atoms vibrate harmonically on a rigid slab, with imaginary modes and those under 50 cm⁻¹ raised to that, which understates the entropy of what is loosely bound.", "°C": [200, 300, 400], "forward": {"rev-vdW-DF2_zero_point_change_to_the_top_eV": -0.03, "rev-vdW-DF2_prefactor_over_the_top_at_300_°C_per_s": "3.2e+12", "log10_rate_constant_per_s": {"rev-vdW-DF2": [4.0, 5.5, 6.5], "r²SCAN+rVV10": [2.0, 3.9, 5.2], "optB88-vdW": [4.0, 5.5, 6.5], "RPBE": [1.7, 3.6, 4.9], "range": [2.3, 1.9, 1.6], "range_without_RPBE": [2.0, 1.6, 1.3]}}, "backward": {"rev-vdW-DF2_zero_point_change_to_the_top_eV": -0.02, "rev-vdW-DF2_prefactor_over_the_top_at_300_°C_per_s": "6.5e+12", "log10_rate_constant_per_s": {"rev-vdW-DF2": [1.2, 3.2, 4.7], "r²SCAN+rVV10": [-0.4, 1.9, 3.5], "optB88-vdW": [1.6, 3.6, 4.9], "RPBE": [0.6, 2.8, 4.3], "range": [2.0, 1.7, 1.4], "range_without_RPBE": [2.0, 1.7, 1.4]}}}, "in_rev-vdW-DF2": {"apart": {"cyclo[CH(SiCl)CHCHCHCH]*": "Si to 1 Mo and 2 Si; C to 1 Si (×2)", "Cl*": "Cl to 2 Mo", "cyclo[CH(Si)CHCHCHCH]*": "Si to 2 Mo and 1 Si; C to 1 Si (×2)"}, "along_the_path": {"before": {"eV_against_the_top_on_the_structures_mesh": -0.7, "parting_Cl1–Si2_Å": 2.13, "bonded": "Si to 2 Mo; C to 1 Si (×2)"}, "top": {"eV_against_the_top_on_the_structures_mesh": 0.0, "parting_Cl1–Si2_Å": 2.89, "bonded": "Cl to 1 Si; Si to 2 Mo and 1 Si; C to 1 Si (×2)"}, "after": {"eV_against_the_top_on_the_structures_mesh": -1.28, "parting_Cl1–Si2_Å": 5.74, "bonded": "Cl to 2 Mo; Si to 2 Mo and 1 Si; C to 1 Si (×2)"}}, "at_the_top": {"bonds_to_the_slab_Å": {"Cl1–Si(s)": [2.33], "Si2–Mo(s)": [2.42, 2.47], "Si2–Si(s)": [2.77], "C9–Si(s)": [1.97], "C11–Si(s)": [1.94]}, "own_bonds_Å": {"Si2–C3": 1.97, "C3–C5": 1.5, "C5–C7": 1.34, "C7–C9": 1.49, "C3–C11": 1.57, "C9–C11": 1.56}, "bader_charge_e": -1.64, "bader_charges_e": {"Cl1": -0.69, "Si2": 0.66, "C3": -0.56, "C5": -0.05, "C7": -0.04, "C9": -0.55, "C11": -0.58}, "work_function_eV": {"clean": 4.92, "with_it": 4.48}, "d_band_centre_of_the_bonded_atoms_when_clean_eV": -0.32, "largest_move_of_a_slab_atom_Å": 0.22, "wavenumbers_cm-1": "100i 78 89 104 157 191 212 230 288 337 383 483 609 634 708 733 761 842 890 916 979 990 1011 1036 1070 1096 1135 1209 1214 1315 1568 2915 2942 2970 3079 3102", "structure_Å": "Cl1 0.00 0.00 1.59; Si2 -1.90 2.08 0.95; C3 -1.80 3.47 2.34; H4 -1.34 2.97 3.20; C5 -3.17 4.00 2.64; H6 -3.98 3.35 2.97; C7 -3.28 5.32 2.44; H8 -4.20 5.90 2.58; C9 -2.01 5.94 1.96; H10 -1.67 6.80 2.57; C11 -0.99 4.76 1.93; H12 -0.16 4.93 2.63; Si(s) 0.13 -0.21 -0.73; Si(s) -3.58 3.25 -0.92; Mo(s) -0.73 2.55 -1.11; Mo(s) -2.75 0.60 -0.83; Si(s) -2.14 6.56 0.10; Si(s) -0.32 4.80 0.10"}}, "run_times": ["a search for a fragment's poses with the learned potential PET-MAD (66 atoms): 739 s on 16 vCPUs (Intel Xeon).", "a search for a step's saddles with the learned potential PET-MAD (66 atoms): 715 s on 16 vCPUs (Intel Xeon).", "rev-vdW-DF2 search for a saddle and its ends in our DFT code, with the learned potential PET-MAD choosing the steps (66 atoms): 540 s on 16 vCPUs (AMD EPYC).", "rev-vdW-DF2 relaxation of a slab in our DFT code (54 atoms): 20 s on 16 vCPUs (AMD EPYC).", "rev-vdW-DF2 single point on a slab in our DFT code, with a search for lower electronic states, 3 runs (54 to 66 atoms): 17 to 163 s each on 16 vCPUs (AMD EPYC, Intel Xeon).", "r²SCAN+rVV10 single point on a slab in our DFT code, with a search for lower electronic states, 2 runs (54 to 66 atoms): 51 to 73 s each on 16 vCPUs (AMD EPYC).", "optB88-vdW single point on a slab in our DFT code, with a search for lower electronic states, 2 runs (54 to 66 atoms): 41 to 82 s each on 16 vCPUs (Intel Xeon).", "RPBE single point on a slab in our DFT code, with a search for lower electronic states, 2 runs (54 to 66 atoms): 23 to 41 s each on 16 vCPUs (AMD EPYC, Intel Xeon).", "searches for saddles and their ends with a learned potential, and not DFT (66 atoms): 30 s on one shared H100.", "rev-vdW-DF2 force constants of an adsorbate by finite differences in our DFT code, 2 runs (66 atoms): 593 to 749 s each on 16 vCPUs (Intel Xeon)."]}